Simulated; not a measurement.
{"formula": "Na2Ti3O7", "space_group": "P2_1/m", "property": "the paramagnet's gap, local moments and mass enhancement, from its d electrons' repulsion", "method": {"name": "DFT+DMFT, starting from the crystal as relaxed in r²SCAN", "program": "w2dynamics 1.1.5; Quantum ESPRESSO 7.5; TRIQS 4.0.2", "settings": {"double_counting": "following", "kelvin": 600, "anion_u": true}, "run_in": "r²SCAN+DMFT at 600 K", "by_quantity": ["band gap: r²SCAN+DMFT at 600 K, paramagnetic"], "in_general": "Dynamical mean-field theory solves open d shells' density–density repulsion by quantum Monte Carlo, without magnetic order, spin–orbit coupling or correlations between atoms. It starts from DFT, with a fixed U lowering anions' p levels. U is from linear response (±0.5 eV), and J 70% of the atom's. Gaps are mostly within 1 eV of measurement (Fe₂O₃'s is nearly doubled), γ within about threefold. Some Mott insulators stay metallic. Its bands are r²SCAN's, or PBEsol's if that loop fails, lets a d count run away or loses a high spin. In our tests its gaps on r²SCAN's and PBEsol's bands differed by up to about 0.8 eV, either way. On r²SCAN's its γ was lower in 9 of 10 metals, typically by 15%, and so further below measurement in 8. On r²SCAN's bands over a third of the high-spin oxides of Mn, Fe and Co didn't settle, and so got no values. On PBEsol's, the fluoride MnF₂'s gap is 2 to 4 eV too narrow. Quantum ESPRESSO gives the bands and U. TRIQS gives the orbitals and lattice sums, and w2dynamics the Monte Carlo, which TRIQS repeats. Our own scripts run the loop, fit the self-energy, and derive gaps, masses and γ.", "caveats": ["A broad band may give none, though it holds many states. The gap is found from a self-energy that is continued from imaginary frequencies, so gaps that differ by under about 0.4 eV may differ only by noise.", "Hund's coupling, the double counting and the use of a U on anions were chosen here to suit measured gaps, masses and heat capacities, perhaps including this crystal's."]}, "structure": {"cell": {"a": 8.551, "b": 3.784, "c": 9.137, "beta": 101.72}, "sites": [["Na", "2e", -0.0015, 0.25, 0.1585], ["Na", "2e", 0.1811, 0.25, 0.5854], ["Ti", "2e", 0.5313, 0.25, 0.2802], ["Ti", "2e", 0.6473, 0.25, 0.985], ["Ti", "2e", 0.7496, 0.25, 0.6763], ["O", "2e", 0.3034, 0.25, 0.3171], ["O", "2e", 0.415, 0.25, 0.0436], ["O", "2e", 0.5153, 0.25, 0.7535], ["O", "2e", 0.6497, 0.25, 0.4626], ["O", "2e", 0.7189, 0.25, 0.1876], ["O", "2e", 0.8255, 0.25, 0.9087], ["O", "2e", 0.9445, 0.25, 0.6532]], "relaxed_in": "r²SCAN", "starting_structure": "a measured one from the Crystallography Open Database"}, "values": {"paramagnet's_state_by_DMFT_(insulator_semimetal_bad_metal_damped_metal_or_Fermi_liquid)": "insulator", "paramagnet's_gap_by_DMFT_in_eV": 4.9, "magnetic_ions'_share_of_the_states_at_the_poorer_edge_of_the_gap_by_DMFT_taken_as_0_if_there_is_no_gap_or_a_wide_band_sets_it_in_%": 0, "mass_enhancement_by_DMFT": null, "electronic_heat_capacity_coefficient_γ_by_DMFT_per_formula_unit_in_mJ/(mol_K²)": null, "paramagnet's_largest_lasting_local_moment_along_one_axis_by_DMFT_in_μB": 0, "largest_instantaneous_local_moment_along_one_axis_by_DMFT_in_μB": 1.18}, "notes_on_the_results": {"notes": ["DFT+DMFT of the paramagnet at 600 K, by w2dynamics and TRIQS on Quantum ESPRESSO's r²SCAN bands without spin (with a GGA's pseudopotentials). The p levels are lowered by a fixed U, from linear response in other compounds: 8 eV on O. The d shells have U from linear response in PBEsol and J at 70% of the free atom's: 4.6 and 0.57 eV for Ti1; 4.6 and 0.57 eV for Ti2; 4.6 and 0.57 eV for Ti3.", "The paramagnet is an insulator, with a gap of 4.9 eV, where the bands have a gap of 4.3 eV. In their nearest 0.5 eV, the main bodies of states are 1% Ti1 d, 1% Ti2 d and 3% Ti3 d on the filled side and 46% Ti1 d, 30% Ti2 d and 15% Ti3 d on the empty one.", "Ti1's d shell holds 1.49 electrons with its share of the bonds (1.71 in the bands), and that number fluctuates by ±0.94. Electrons in each orbital, lowest level first (x lies along a, and z at right angles to a and b): t₂g 0.20; t₂g 0.26; t₂g 0.27; eg (dx²−y²) 0.36; eg 0.39.", "Ti1's moment is 1.16 μB at any instant, as a root mean square along one axis, and 0.00 μB of that lasts rather than being screened. Its d states peak at about −5.3, +3.0 and +5.0 eV from the middle of the gap.", "Ti2's d shell holds 1.50 electrons with its share of the bonds (1.73 in the bands), and that number fluctuates by ±0.94. Electrons in each orbital, lowest level first (x lies along a, and z at right angles to a and b): dyz 0.23; mixed 0.26; dxy 0.25; mixed 0.36; mixed 0.39.", "Ti2's moment is 1.16 μB at any instant, as a root mean square along one axis, and 0.00 μB of that lasts rather than being screened. Its d states peak at about +3.2 and +5.6 eV from the middle of the gap.", "Ti3's d shell holds 1.55 electrons with its share of the bonds (1.78 in the bands), and that number fluctuates by ±0.95. Electrons in each orbital (x lies along a, and z at right angles to a and b): dyz 0.19; dxz 0.29; dxy 0.32; mixed 0.35; mixed 0.41.", "Ti3's moment is 1.18 μB at any instant, as a root mean square along one axis, and 0.00 μB of that lasts rather than being screened. Its d states peak at about +3.9 and +6.3 eV from the middle of the gap. Peaks that lie over 1 eV away are rough, and may merge. A broad band may give none, though it holds many states. The gap is found from a self-energy that is continued from imaginary frequencies, so gaps that differ by under about 0.4 eV may differ only by noise."]}, "run_times": {"this_calculation": ["Quantum ESPRESSO, DFPT@PBEsol linear-response Hubbard U with its ground state (24 atoms, 3 perturbed atoms, coarse k- and q-meshes): 18 min on 16 vCPUs (AMD EPYC)."]}}